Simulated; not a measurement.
{"fragment": "SiCl3", "formula": "SiCl3", "covered_by": "O*, 9 in the cell, or 7.7 a nm²", "face": "CoSi(100)", "about": "Part of a network of reactions for the thermal atomic layer deposition of CoSi on itself. The slab was cut from the crystal at rev-vdW-DF2's lattice (a = 4.419 Å), and is 7.5 Å thick, with its lowest 50% of atoms held and Co and Si outermost. In rev-vdW-DF2 it had the lowest surface energy, by only 1 to 3%, of 29 endings of 6 low-index faces that aren't polar, each in its smallest cell, at chemical potentials midway between those of the film's equilibria with its two neighbouring solids. In rev-vdW-DF2's tests of this slab with Cl, CO and an adatom, a finer k-mesh than the energies' moved an energy of adsorption by up to 0.008 eV (0.5%), a wider cell (where the site was the same) by 0.005 eV (0.3%), and more held layers by 0.01 eV (0.7%), where the percentages are of those energies' mean size. The clean slab has no moment in rev-vdW-DF2, but r²SCAN+rVV10 has a magnetic state that is 20 meV an atom lower, which isn't used.", "method": "Plane-wave PAW DFT in our DFT code. rev-vdW-DF2 made the structures and vibrations, from starts that learned potentials proposed, and r²SCAN+rVV10, optB88-vdW and RPBE are single points on those structures. optB88-vdW is close kin to rev-vdW-DF2, so their agreement shows little. RPBE has no dispersion, so it binds large fragments too weakly, to the slab and to each other. A star marks what is adsorbed. Energies are electronic, with no zero-point energy unless they say so. PET-MAD ran with D3 dispersion. The slab is Co48Si48, with its lowest 48 atoms held, in a cell of 1.17 nm² by 25 Å, with a dipole correction. Its k-mesh is 2×2 shifted for structures and 3×3 for energies, which are extrapolated from a Gaussian smearing of 0.2 eV. Each energy had a search for lower electronic states. rev-vdW-DF2's also tested for a magnet, and the other methods have spin only where it found one. In a bond or a structure the slab's atoms are marked (s) and the layer's (l), and z is from the slab's highest atom under the layer alone. Atoms count as bonded within 1.22 times the sum of their covalent radii plus 0.1 Å, and hollows of different stacking aren't told apart. Wavenumbers are with the slab held still, so by the reduced mass the stretch of a bond to one of its atoms is too low, by up to about half where that atom is much the lighter. The layer is held still too, so the stretch of a heavy atom's bond to one of its light atoms can be several times too low. The layer's copies are spectators, and whatever the equation names is added to them. Every structure has that same count, which stay whole on the slab but are arranged anew, and its energy is taken against the layer alone, as its own search arranged it, which needn't be the lowest way. What is added can squeeze the spectators into the rest of a small cell, which can cost more than on a wide face at this coverage. Only a metal atom that is added, bare or in a complex, may bond to spectators, and not if one of its ligands is their like. Any other bond to one counts as another species, and so as another step. Whether such a layer would form, or last at a process's temperature, isn't tested here.", "the_layer_alone_in_rev-vdW-DF2": {"copies_by_their_bonds": {"O to 1 Co and 2 Si": 6, "O to 2 Co and 1 Si": 2, "O to 1 Co and 1 Si": 1}}, "known_errors": ["Against 9 binding energies of H, O and small molecules on Ru, Rh and Ir, derived from measurements, the mean absolute error was 0.33 eV (29% of the mean size) in rev-vdW-DF2, 0.49 (43%) in r²SCAN+rVV10, 0.33 (29%) in optB88-vdW and 0.29 (25%) in RPBE. In rev-vdW-DF2, all of them were too strong. RPBE's error is mostly that of NH₃ and two alkanes, which it binds too weakly or not at all. In rev-vdW-DF2, 7 differences between them of over 0.2 eV (0.61 on average) were 25% off, and 100% had the right sign. So rev-vdW-DF2 missed our pass mark (0.2 eV and 25%, with differences under 50% off and 85% right in sign). Trends between faces are barely tested. No measured case had a halogen, a precursor or a large ligand, or was on Mo or a compound.", "That check is of clean faces. Among spectators only two values were checked, water's binding among O on Ru and CO's barrier to burning among O on Rh (with 0.44 of a layer, against the measured 0.5), and the mean absolute error was 0.18 eV (20% of the mean size) in rev-vdW-DF2, 0.33 (37%) in r²SCAN+rVV10, 0.18 (21%) in optB88-vdW and 0.27 (30%) in RPBE. These are too few for a pass.", "A lower arrangement may exist. A fragment that is no step's reactant has seldom had such a start.", "Of 161 random states and tops on covered faces, a search twice as long from another seed found one lower by over 0.1 eV for 29 (18%), by 1.12 eV at most, and only a higher one for 25. It found one for 1 of the 2 that had none.", "In 14 random cases with no spin in the narrower cells, VASP's r²SCAN+rVV10 gave the saddles' heights over their two ends within 0.008 eV of this program's on average (1.0% of their mean size), and 0.04 eV at worst."], "search": "The learned potential PET-MAD relaxed 56 starts, and then 64 changes to the lowest. Some were set aside, as it bonded to a spectator (7 starts); it broke up (1 start). Another learned potential relaxed the lowest again. DFT relaxed 5 of the proposed structures.", "reaction": "3 HCl(g) + SiH4(g) → SiCl3* + 3.5 H2(g)", "its_energy_eV": {"covered": {"rev-vdW-DF2": -4.05, "r²SCAN+rVV10": -4.39, "optB88-vdW": -4.07, "RPBE": -2.75, "range": "1.64 eV, 43% of their mean size (0.34 eV without RPBE)", "signs": "agree"}, "clean": {"rev-vdW-DF2": -3.85, "r²SCAN+rVV10": -4.0, "optB88-vdW": -3.94, "RPBE": -2.67}}, "rise_from_the_clean_face_eV": {"rev-vdW-DF2": -0.2, "r²SCAN+rVV10": -0.38, "optB88-vdW": -0.13, "RPBE": -0.08, "range": "0.30 eV, 152% of their mean size (0.25 eV without RPBE)", "signs": "agree"}, "in_rev-vdW-DF2": {"bonded": "Cl to 1 Co; Si to 1 Co", "bonded_on_the_clean_face": "Cl to 1 Co; Si to 1 Co", "bonds_to_the_slab_Å": {"Cl1–Co(s)": [2.37], "Si2–Co(s)": [2.19]}, "own_bonds_Å": {"Cl1–Si2": 2.22, "Si2–Cl3": 2.1, "Si2–Cl4": 2.07}, "bader_charge_e": -0.07, "bader_charges_e": {"Cl1": -0.62, "Si2": 1.97, "Cl3": -0.7, "Cl4": -0.71}, "work_function_eV": {"the_layer_alone": 5.59, "with_it": 5.9}, "moment_of_the_cell_μB": {"the_layer_alone": 0.51, "with_it": 0.35}, "wavenumbers_cm-1": "34 57 71 108 123 163 181 196 266 357 490 526", "to_the_nearest_spectators_Å": ["Cl1–O(l) 3.10", "Cl4–O(l) 3.53", "Cl1–O(l) 3.66"], "structure_Å": "Cl1 0.00 0.00 1.96; Si2 1.80 1.29 1.87; Cl3 3.18 0.08 2.88; Cl4 1.29 2.76 3.24; Co(s) -0.62 -0.91 -0.13; Co(s) 2.29 1.84 -0.20; O(l) -1.01 -2.67 0.77; O(l) -1.01 3.54 0.68; O(l) -3.44 0.83 1.02"}, "doubts": ["Some of these results are doubtful; see the notes after them."], "notes_on_the_results": {"doubts": ["SiCl3*, with the layer, moves an atom of the slab by about 1.23 Å, so it doesn't simply lie on the face as that was cut.", "SiCl3* has a moment, but r²SCAN+rVV10 would make the whole slab a magnet. So that method ran without spin, and its energy includes rev-vdW-DF2's change with spin, of -0.01 eV.", "The layer alone has a moment, but r²SCAN+rVV10 would make the whole slab a magnet. So that method ran without spin, and its energy includes rev-vdW-DF2's change with spin, of -0.02 eV."]}, "run_times": ["a search for a fragment's layers with the learned potential PET-MAD (124 atoms): 7,190 s on 16 vCPUs (AMD EPYC).", "anneals by molecular dynamics, and relaxations with a learned potential, and not DFT (105 atoms): 126 s on one shared H100.", "relaxations with a learned potential, and not DFT, 2 runs (105 to 109 atoms): 1 to 2 s each on one shared H100.", "rev-vdW-DF2 relaxation of a slab in our DFT code, 10 runs (105 to 109 atoms): 70 to 226 s each on 16 vCPUs (AMD EPYC, Intel Xeon).", "rev-vdW-DF2 single point on a slab in our DFT code, with a search for lower electronic states, 9 runs (105 to 109 atoms): 41 to 1,712 s each on 16 vCPUs (AMD EPYC, Intel Xeon).", "a search for a fragment's poses with the learned potential PET-MAD (100 atoms): 547 s on 16 vCPUs (AMD EPYC).", "a search for a fragment's poses among spectators with the learned potential PET-MAD (109 atoms): 444 s on 16 vCPUs (Intel Xeon).", "r²SCAN+rVV10 single point on a slab in our DFT code, with a search for lower electronic states, 3 runs (105 to 109 atoms): 195 to 285 s each on 16 vCPUs (AMD EPYC, Intel Xeon).", "optB88-vdW single point on a slab in our DFT code, with a search for lower electronic states, 3 runs (105 to 109 atoms): 914 to 1,890 s each on 32 vCPUs (Intel Xeon).", "RPBE single point on a slab in our DFT code, with a search for lower electronic states, 3 runs (105 to 109 atoms): 844 to 1,502 s each on 32 vCPUs (Intel Xeon).", "rev-vdW-DF2 force constants of an adsorbate by finite differences in our DFT code (109 atoms): 355 s on 16 vCPUs (AMD EPYC)."]}